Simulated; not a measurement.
{"formula": "La5Cu4Zn", "space_group": "P4/mmm", "property": "plasma frequency and Fermi velocity", "method": {"name": "r²SCAN", "program": "The DFT code and BoltzTraP2 26.3.1", "known_error": "In our tests on 28 metals, its plasma frequencies missed the measured ones by 13% in the median and were mostly too high, most of all in the magnets Fe and FeSn, at 1.7 and 2.6 times the measured."}, "notes": ["BoltzTraP2 interpolated the bands from 240 irreducible k-points. The sums over the Fermi surface are at 300 K, without spin–orbit coupling. The plasma frequency is Drude's, unscreened. All electrons are taken to have one mean free path λ, which isn't calculated. Correlations that make electrons heavier are left out."], "values": {"plasma_frequency_eV": 4.63, "rms_fermi_velocity_1e5_m_per_s": 5.05, "resistivity_times_mean_free_path_1e-16_ohm_m2": 12.9, "lowest_plasma_frequency_eV": 4.09, "highest_plasma_frequency_eV": 4.88, "resistivity_times_mean_free_path_along_best_axis_1e-16_ohm_m2": 11.5, "resistivity_times_mean_free_path_along_worst_axis_1e-16_ohm_m2": 16.8}, "structure": {"cell": {"a": 3.667, "c": 18.365}, "sites": [["La", "1a", 0, 0, 0], ["La", "2g", 0, 0, 0.1977], ["La", "2g", 0, 0, 0.3947], ["Cu", "2h", 0.5, 0.5, 0.0983], ["Cu", "2h", 0.5, 0.5, 0.2966], ["Zn", "1d", 0.5, 0.5, 0.5]], "relaxed_in": "r²SCAN", "starting_structure": "a calculated one from the Alexandria database"}, "ground_state": {"method": "r²SCAN", "program": "dft", "energy_above_hull_meV_per_atom": 45, "magnetic_order": "none"}, "notes_on_the_results": {"notes": ["The plasma frequency is 4.88 eV in the ab plane and 4.09 along c, with a root mean square of 4.63. On their own k-mesh, these sums have 0.80 states per eV and atom at the Fermi level.", "The resistivity times λ is 11.5 × 10⁻¹⁶ Ω m² in the ab plane and 16.8 along c, with a harmonic mean of 12.9."]}, "run_times": {"this_property": ["r²SCAN single point with band energies (10 atoms, 256 k-points, bands at 45 k-points): 24 s on 4 vCPUs (AMD EPYC).", "r²SCAN single point with band energies, 4 runs (10 atoms, 256 k-points): from 13 s (bands at 108 k-points) to 23 s (bands at 320 k-points) on 16 vCPUs (AMD EPYC), summing to 68 s.", "BoltzTraP2, band interpolation and Boltzmann transport, 3 runs (10 atoms): from 7 s (10 bands, 45 irreducible k-points) to 9 s (10 bands, 240 irreducible k-points) on 4 vCPUs (AMD EPYC), summing to 23 s.", "Together these used 21 vCPU-minutes."]}}